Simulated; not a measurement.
{"formula": "Zr10RhSb5", "space_group": "I422", "property": "relaxed structure and formation energy", "method": {"name": "r²SCAN", "program": "dft", "known_error": "On compounds other than oxides and halides in our tests, it missed measured formation enthalpies by 0.06 eV per atom and volumes by 1.6% on average. Its competing phases and elements may have used any of our builds. Put on one zero, their energies agreed within 0.13 meV per atom in nine of ten, but about one magnetic run in fifty ended in another state."}, "notes": ["A learned potential took the relaxation's first steps, and DFT finished it. No distortion of lower symmetry was looked for, except any that an order of spins or orbitals brings, so the crystal may be unstable against one.", "The values with spin–orbit coupling rest on a further run, with no atom moved. All the others leave it out.", "The hull is built from a list of measured and predicted phases of these elements, in the same method. Most of those were relaxed by a learned potential and then loosely by DFT, which in a few left the potential's cell as it was.", "In our tests the cohesive energies of 22 transition metals missed by 0.4 eV per atom on average, and a compound carries its elements' errors in proportion.", "The states at the Fermi level are averaged over about 0.1 eV.", "A label such as Zr1 counts that element's sites, in the structure's order.", "The formation energy is relative to ω-Zr (lower in r²SCAN than its usual form), fcc Rh and rhombohedral Sb.", "Our list of phases has no other structure of this formula, so none was compared."], "values": {"formation_energy_eV_per_atom": -0.781, "energy_above_hull_meV_per_atom": 11, "cohesive_energy_eV_per_atom": 5.47, "band_gap_eV": 0.0, "states_at_fermi_level_per_eV_per_atom": 0.65, "unenhanced_sommerfeld_coefficient_mJ_per_K2_per_mol_of_atoms": 1.54, "density_g_per_cm3": 7.76, "volume_Å3_per_atom": 21.73, "magnetic_order": "none", "formation_energy_with_spin_orbit_eV_per_atom": -0.781, "band_gap_with_spin_orbit_eV": 0.0, "states_at_fermi_level_with_spin_orbit_per_eV_per_atom": 0.65, "dimensions_of_bonding": 3, "is_polar": false, "nearest_neighbours_Å": {"Rh–Sb": 2.79, "Zr–Zr": 2.79, "Zr–Rh": 2.91, "Zr–Sb": 2.93}, "neighbours": {"Zr1": "10 Zr (2 at 2.79, 4 at 3.55 and 4 at 3.57 Å) and 4 Sb at 2.93 Å", "Zr2": "1 Rh at 2.91 Å, 5 Sb at 2.93 to 3.26 Å and 9 Zr at 3.23 to 3.63 Å", "Rh": "2 Sb at 2.79 Å and 8 Zr at 2.91 Å", "Sb1": "2 Rh at 2.79 Å and 8 Zr at 2.93 Å", "Sb2": "10 Zr at 2.93 to 3.26 Å"}, "shortest_distances_of_other_pairs_Å": {"Sb–Sb": 3.91}, "lowest_mixture_of_other_formulas": [{"formula": "Zr2Sb", "space_group": "I4/mmm", "share_of_atoms": 0.688, "formation_energy_eV_per_atom": -0.745, "structure_is_from": "the Materials Project"}, {"formula": "Zr6RhSb2", "space_group": "P-62m", "share_of_atoms": 0.188, "formation_energy_eV_per_atom": -0.737, "structure_is_by_analogy": true}, {"formula": "ZrRhSb", "space_group": "F-43m", "share_of_atoms": 0.125, "formation_energy_eV_per_atom": -1.138, "structure_is_from": "the Materials Project"}], "energy_above_that_mixture_meV_per_atom": 11}, "structure": {"cell": {"a": 11.167, "c": 5.575}, "sites": [["Zr", "4c", 0, 0.5, 0], ["Zr", "16k", 0.077, 0.2166, 0.7545], ["Rh", "2a", 0, 0, 0], ["Sb", "2b", 0, 0, 0.5], ["Sb", "8j", 0.3369, 0.8369, 0.25]], "relaxed_in": "r²SCAN", "before_relaxation": {"source": "a calculated one, made by putting other elements into a structure from the Materials Project or the Crystallography Open Database and relaxing it with the learned potential PET-OMat", "space_group": "I422", "cell": {"a": 11.176, "c": 5.565}, "sites": [["Zr", "4c", 0, 0.5, 0], ["Zr", "16k", 0.0757, 0.2171, 0.7545], ["Rh", "2a", 0, 0, 0], ["Sb", "2b", 0, 0, 0.5], ["Sb", "8j", 0.3361, 0.8361, 0.25]]}}, "notes_on_the_results": {"notes": ["No lower state came from starting with parallel spins. The first, coarse run had moments, which died in the relaxation."]}, "run_times": {"relaxation_and_ground_state": ["The learned potential PET-MAD, first guess at the structure, which DFT may not use (16 atoms): 8 s on 4 vCPUs (AMD EPYC).", "r²SCAN single point, 4 runs (16 atoms): from 33 s (160 k-points, light settings) to 3.0 min (160 k-points, spin-polarised, light settings) on 4 vCPUs, summing to 5.6 min.", "r²SCAN single point (16 atoms, 320 k-points): 23 s on 16 vCPUs (AMD EPYC).", "r²SCAN relaxation, 2 runs (16 atoms, 160 k-points, spin-polarised, 5 steps): 2.4 to 3.6 min each on 4 vCPUs (Intel Xeon).", "r²SCAN single point with band energies (16 atoms, 160 k-points, bands at 82 k-points): 94 s on 4 vCPUs (Intel Xeon 6975P-C).", "r²SCAN single point with density of states (16 atoms, 81 k-points, 648-point k-mesh for the density of states): 1.7 min on 4 vCPUs (AMD EPYC).", "r²SCAN+SOC single point with density of states (16 atoms, 81 k-points, 648-point k-mesh for the density of states): 64 s on 16 vCPUs (AMD EPYC).", "Together these used 83 vCPU-minutes."]}}